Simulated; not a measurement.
{"formula": "LiLaP4O12", "space_group": "C2/c", "property": "band gap under pressure", "method": {"name": "r²SCAN, from cells of slightly less and more volume with the shape and atoms relaxed, at 0 K", "program": "dft", "known_error": "In our tests of r²SCAN on nine mostly stiff crystals without moments, the gap's dE/d ln V was on average 1.0 eV from the measured one and its dE/dP 7 meV per GPa, though a soft crystal's error per GPa can be many times that."}, "notes": ["The remaining notes are on the crystal's structure and ground state.", "The gap in r²SCAN is typically 20 to 30% too narrow, by our tests."], "caution": "Some of these results are doubtful; see the notes after them.", "structure": {"cell": {"a": 16.601, "b": 7.11, "c": 9.929, "beta": 126.52}, "sites": [["Li", "4e", 0, 0.1987, 0.25], ["La", "4e", 0, 0.6968, 0.25], ["P", "8f", 0.1389, 0.0618, 0.1658], ["P", "8f", 0.15, 0.3353, 0.5965], ["O", "8f", 0.0657, 0.0089, 0.2012], ["O", "8f", 0.076, 0.3926, 0.4177], ["O", "8f", 0.115, 0.2237, 0.0529], ["O", "8f", 0.1312, 0.3834, 0.7211], ["O", "8f", 0.1622, 0.1121, 0.5927], ["O", "8f", 0.2431, 0.093, 0.346]], "relaxed_in": "r²SCAN", "starting_structure": "a measured one from the Crystallography Open Database"}, "values": {"gap_slope_with_pressure_meV_per_GPa": null, "gap_slope_with_log_volume_eV": null, "least_direct_gap_slope_with_log_volume_eV": null, "hydrostatic_bulk_modulus_GPa": 53.7}, "ground_state": {"method": "r²SCAN", "program": "dft", "energy_above_hull_meV_per_atom": 0, "band_gap_eV": 6.2, "magnetic_order": "none"}, "notes_on_the_results": {"notes": ["With 2% less and more volume (steps of 0.02 in ln V), and the shape and atoms relaxed, the pressure changes by +1.11 and −1.03 GPa, which is a bulk modulus of 53.7 GPa. Each 1% of volume changes a by 0.34%, b by 0.33% and c by 0.51%, and the angles too.", "The r²SCAN gap changes by +101 meV when squeezed and by −128 meV when stretched. Those make no single slope. The squeezed side alone gives a dE/d ln V of −5.05 eV and the stretched side −6.38, and neither counts as a result.", "The least direct gap changes by +101 meV when squeezed and by −132 meV when stretched. Those make no single slope. The squeezed side alone gives a dE/d ln V of −5.05 eV and the stretched side −6.62, and neither counts as a result."]}, "run_times": {"this_property": ["r²SCAN relaxation in a fixed cell, 9 runs (36 atoms, 96 k-points): from 26 s (4 steps) to 61 s (7 steps) on 16 vCPUs (AMD EPYC), summing to 6.5 min.", "r²SCAN single point with band energies, 3 runs (36 atoms, 24 k-points): from 15 s (bands at 52 k-points) to 19 s (bands at 51 k-points) on 16 vCPUs (AMD EPYC), summing to 51 s.", "Together these used 2.0 vCPU-hours."]}}